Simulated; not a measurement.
{"formula": "TmIr2", "space_group": "Fd-3m", "property": "plasma frequency and Fermi velocity", "method": {"name": "r²SCAN", "program": "Our DFT code and BoltzTraP2 26.3.1", "known_error": "In our tests on 28 metals, its plasma frequencies missed the measured ones by 13% in the median and were mostly too high, most of all in the magnets Fe and FeSn, at 1.7 and 2.6 times the measured."}, "notes": ["BoltzTraP2 interpolated the bands from 1140 irreducible k-points. The sums over the Fermi surface are at 300 K, without spin–orbit coupling. The plasma frequency is Drude's, unscreened. All electrons are taken to have one mean free path λ, which isn't calculated. Correlations that make electrons heavier are left out.", "The remaining notes are on the crystal's structure and ground state.", "A real form can lie above another if it is made at high pressure or temperature. DFT can also misrank two forms, as r²SCAN puts rutile above anatase, and hcp Co above bcc.", "Tm is calculated as trivalent, with its 4f electrons held in the core, so their moment and levels are left out. Its PAW file is pslibrary's, regenerated with an added f projector that was set by agreement with VASP.", "The ground state's values with spin–orbit coupling are our DFT code's without it, plus the changes that VASP finds in r²SCAN, since our DFT code can't add it with our PAW files that hold 4f electrons in the core."], "caution": "The crystal's structure or ground state is in some doubt; see the notes after the results.", "values": {"plasma_frequency_eV": 2.62, "rms_fermi_velocity_1e5_m_per_s": 2.89, "resistivity_times_mean_free_path_1e-16_ohm_m2": 23.7}, "structure": {"origin_choice": 2, "cell": {"a": 7.478}, "sites": [["Tm", "8a", 0.125, 0.125, 0.125], ["Ir", "16d", 0.5, 0.5, 0.5]], "relaxed_in": "r²SCAN", "starting_structure": "a measured one from the Crystallography Open Database"}, "ground_state": {"method": "r²SCAN", "program": "our DFT code", "energy_above_hull_meV_per_atom": 14, "magnetic_order_without_4f_moments": "none"}, "notes_on_the_results": {"notes": ["On their own k-mesh, these sums have 0.55 states per eV and atom at the Fermi level.", "The remaining notes are on the crystal's structure and ground state.", "The crystal lies 14 meV per atom above another structure of this formula, one from OQMD in space group P6_3/mmc.", "Spin–orbit coupling takes the ground state's density of states at the Fermi level from 0.54 to 0.65 per eV per atom."]}, "run_times": {"this_property": ["Our DFT code, r²SCAN single point with band energies, 7 runs (6 atoms, 432 k-points): from 8 s (bands at 35 k-points) to 23 s (bands at 320 k-points) on 4 vCPUs (AMD EPYC), summing to 1.9 min.", "Our DFT code, r²SCAN single point with band energies, 2 runs (6 atoms, 432 k-points): 12 s (bands at 455 k-points) and 22 s (bands at 1,140 k-points) on 16 vCPUs (AMD EPYC).", "BoltzTraP2, band interpolation and Boltzmann transport, 5 runs (6 atoms, 6 bands): from 4 s (35 irreducible k-points) to 24 s (1,140 irreducible k-points) on 4 vCPUs (AMD EPYC), summing to 44 s.", "Together these used 20 vCPU-minutes."]}}